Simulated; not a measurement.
{"case": "Sn in place of Ge or Si at the interface of Ge on Si(111)", "method": "The results below are calculated by density functional theory, and not measured. Each follows the name of its functional. The learned potential PET-MAD relaxed 137 starting structures. From its lowest, r²SCAN in our DFT code (PAW, 500 eV, Gaussian smearing of 0.1 eV) relaxed 8 to 0.02 eV/Å on a shifted 3×3 k-mesh, and gave the listed sites' values on 6×6. The cell keeps the clean superlattice's size. HSE06, also in our DFT code, ran on the whole cell at r²SCAN's structures. Its value is its difference from r²SCAN on 3×3, added to r²SCAN's. Taking that on 2×2 instead moves the energies and shifts that are given by up to 0.01 eV. Band edges are the bulk crystal's in the same functional, placed in the cell by the potential at its atoms. For the lower density, only each region's lowest site, and any undistorted rival of a distorted one, were relaxed again by r²SCAN in a wider cell, with spin where they had it and values on 3×3. The meshes leave a change of under about 0.03 eV between the densities unresolved. A site has spin only where a moment is given. Nothing has spin–orbit coupling.", "check_against_measurements": "Eight partition energies, of B, P and As between Si or Ge and SiGe and of Be and Zn at junctions on GaAs and InP, were compared with values worked out from measured concentrations, after scaling to the measured alloy where that differed. r²SCAN had the preferred side right in all eight and missed them by 0.05 eV (root mean square), and HSE06 by 0.07 eV, against 0.12 eV for guessing no preference. Arsenic was tested only against Ge, and the values on Si are means over two ordered alloys, of which that with 25% Ge gave P no preference. No measurement tested the segregation energies to the interface itself, the shifts, the offsets, any interstitial, any other dopant or host, or any other sort of junction.", "numerical_checks": "In 13 cases at such junctions, r²SCAN single points in VASP came within 0.02 eV of our DFT code's for one segregation energy each and any shift, and a finer k-mesh moved those by up to 0.02 eV. A longer search found no lower site for that energy. In eight more, with Li, Na, Cu, Br, Tl, Pb, Sc and Cd, r²SCAN in VASP came within 0.03 eV.", "limits": "This is one ordered interface at 0 K, with one dopant atom in each cell. It has no steps, dislocations, vacancies, clusters or second phases, which can dominate a real sample, and nothing tests whether so much of the dopant would dissolve.", "interface": "Calculated figures here are r²SCAN's, unless another method is named. The cell is a coherent (111) superlattice of 28 Å of Si and 30 Å of Ge, in the diamond structure, at r²SCAN's lattice constant of Si (a = 5.444 Å). The Ge is compressed by 4.1% in the plane. The interfaces lie between bilayers. In r²SCAN the clean cell has a gap of only 0.11 eV on a k-mesh through Γ, so a small shift of the bands can move charge between the layers. The atoms and the period were relaxed in r²SCAN from the ideal lattice's sites. No intermixed or stepped interface was tried, and there are no dislocations.", "definitions": "The segregation energy is that of the cell with Sn on the lowest site found at the interface, less that with it on the lowest found in one side's interior, both in place of Ge or Si. It is negative where the dopant prefers the interface, which reaches from about 4.5 Å under the boundary to 3.3 Å over it. The boundary is the height at which Si, below, meets Ge. The energies in sites count from that lowest site at the interface. Every cell is neutral and has one dopant, so in an interior too the dopants form a sheet. Its carriers can pass to the other side, 1 to 2 nm away, so that reference isn't a bulk crystal's at a set Fermi level. The shift is the rise that the dopant gives to the bands of Ge against those of Si, from the electrostatic potential at each side's deep atoms, followed along its slope to the boundary. Only one of the cell's two interfaces is doped. An offset is the edge of Ge less that of Si. Sn was also tried as an interstitial, with DFT only where the potential put that near the lowest. Sites that replace different atoms are compared at the chemical potentials that the crystals Si and Ge set.", "dopant_density_in_1e14_per_cm2": 1.95, "segregation_energy_eV": {"from the interior of Si": {"r2SCAN": -0.06, "HSE06": -0.07}, "from the interior of Ge": {"r2SCAN": -0.09, "HSE06": -0.1}}, "band_offset_shift_eV": {"r2SCAN": -0.01, "HSE06": -0.01}, "lowest_site_at_the_interface": {"relaxed_in": "r2SCAN", "place": "the first atomic layer of Si", "sort": "in place of Si", "height_over_the_boundary_A": -1.1, "neighbours": "3 Si at 2.50 Å and 1 Ge at 2.57 Å", "replaces_atom": 69}, "partition_energy_eV": {"inside Ge less inside Si": {"r2SCAN": 0.02, "HSE06": 0.03}}, "band_offsets_eV": {"r2SCAN": {"clean": {"valence": 0.84, "conduction": 0.27}, "doped": {"valence": 0.83, "conduction": 0.26}}, "HSE06": {"clean": {"valence": 0.94, "conduction": 0.35}, "doped": {"valence": 0.93, "conduction": 0.34}}}, "at_a_lower_density_in_r2SCAN": {"dopant_density_in_1e14_per_cm2": 0.65, "segregation_energy_eV": {"from the interior of Si": -0.07, "from the interior of Ge": -0.13}, "band_offset_shift_eV": 0.0, "neighbours_at_the_interface": "3 Si at 2.53 Å and 1 Ge at 2.57 Å"}, "sites": [{"relaxed_in": "r2SCAN", "place": "the interior of Si", "sort": "in place of Si", "height_over_the_boundary_A": -14.6, "neighbours": "4 Si at 2.50 to 2.53 Å", "replaces_atom": 33, "counts_as_the_interface": false, "energy_eV": {"r2SCAN": 0.06, "HSE06": 0.07}}, {"relaxed_in": "r2SCAN", "place": "the sixth atomic layer of Si", "sort": "in place of Si", "height_over_the_boundary_A": -8.3, "neighbours": "4 Si at 2.50 to 2.53 Å", "replaces_atom": 49, "counts_as_the_interface": false, "energy_eV": {"r2SCAN": 0.06}}, {"relaxed_in": "r2SCAN", "place": "the third atomic layer of Si", "sort": "in place of Si", "height_over_the_boundary_A": -4.3, "neighbours": "4 Si at 2.50 to 2.54 Å", "replaces_atom": 61, "counts_as_the_interface": true, "energy_eV": {"r2SCAN": 0.06, "HSE06": 0.06}, "band_offset_shift_eV": {"r2SCAN": 0.01, "HSE06": 0.0}}, {"relaxed_in": "r2SCAN", "place": "the second atomic layer of Si", "sort": "in place of Si", "height_over_the_boundary_A": -2.0, "neighbours": "4 Si at 2.50 to 2.54 Å", "replaces_atom": 65, "counts_as_the_interface": true, "energy_eV": {"r2SCAN": 0.07}, "band_offset_shift_eV": {"r2SCAN": -0.01}}, {"relaxed_in": "r2SCAN", "place": "the first atomic layer of Si", "sort": "in place of Si", "height_over_the_boundary_A": -1.1, "neighbours": "3 Si at 2.50 Å and 1 Ge at 2.57 Å", "replaces_atom": 69, "counts_as_the_interface": true, "energy_eV": {"r2SCAN": 0.0, "HSE06": 0.0}, "band_offset_shift_eV": {"r2SCAN": -0.01, "HSE06": -0.01}}, {"relaxed_in": "r2SCAN", "place": "the second atomic layer of Ge", "sort": "in place of Ge", "height_over_the_boundary_A": 2.2, "neighbours": "4 Ge at 2.51 to 2.57 Å", "replaces_atom": 77, "counts_as_the_interface": true, "energy_eV": {"r2SCAN": 0.07}, "band_offset_shift_eV": {"r2SCAN": -0.03}}, {"relaxed_in": "r2SCAN", "place": "the interior of Ge", "sort": "in place of Ge", "height_over_the_boundary_A": 14.4, "neighbours": "4 Ge at 2.51 to 2.57 Å", "replaces_atom": 105, "counts_as_the_interface": false, "energy_eV": {"r2SCAN": 0.09, "HSE06": 0.1}}], "change_in_an_electrons_potential_energy": {"about": "In r²SCAN, with the dopant on that lowest site: the median over the other atoms in slices of 4 Å, against the deep atoms of Si.", "height_over_the_boundary_A": [-27, -22, -17, -14, -10, -6, -2, 2, 6, 10, 14, 18, 22, 26, 29], "eV": [0.0, 0.0, 0.0, 0.0, 0.0, -0.02, 0.04, -0.02, -0.01, 0.0, -0.01, 0.0, 0.0, 0.0, 0.0]}, "structures": {"about": "Cartesian positions in Å, both relaxed in r²SCAN. The doped one has the lowest site at the interface, and began from PET-MAD's relaxed structure. Atoms count from 1.", "cell": [[7.6995, 0.0, 0.0], [-3.8497, 6.668, 0.0], [0.0, 0.0, 58.1917]], "boundary_z": 27.82, "clean": ["Si 0.001 -0.001 0.702", "Si -1.924 3.333 0.703", "Si 3.851 0.000 0.702", "Si 1.926 3.333 0.702", "Si 0.001 2.222 1.483", "Si -1.924 5.556 1.483", "Si 3.851 2.222 1.483", "Si 1.926 5.556 1.483", "Si 0.001 2.222 3.841", "Si -1.924 5.556 3.841", "Si 3.850 2.222 3.841", "Si 1.925 5.556 3.841", "Si 1.926 1.111 4.627", "Si 0.001 4.445 4.627", "Si 5.775 1.111 4.627", "Si 3.850 4.445 4.627", "Si 1.925 1.111 6.984", "Si 0.000 4.445 6.984", "Si 5.774 1.111 6.983", "Si 3.850 4.445 6.983", "Si 0.000 0.000 7.769", "Si -1.925 3.334 7.769", "Si 3.850 0.000 7.769", "Si 1.925 3.334 7.769", "Si -0.001 0.000 10.125", "Si -1.926 3.334 10.125", "Si 3.849 0.000 10.125", "Si 1.924 3.334 10.125", "Si 0.000 2.223 10.910", "Si -1.925 5.557 10.911", "Si 3.849 2.223 10.911", "Si 1.924 5.557 10.911", "Si -0.001 2.223 13.267", "Si -1.926 5.557 13.267", "Si 3.848 2.223 13.267", "Si 1.924 5.557 13.267", "Si 1.924 1.112 14.052", "Si -0.001 4.446 14.052", "Si 5.774 1.112 14.052", "Si 3.849 4.446 14.052", "Si 1.923 1.112 16.409", "Si -0.002 4.446 16.409", "Si 5.773 1.112 16.409", "Si 3.848 4.446 16.409", "Si -0.001 0.001 17.194", "Si -1.926 3.335 17.194", "Si 3.848 0.001 17.194", "Si 1.923 3.335 17.194", "Si -0.002 0.001 19.551", "Si -1.927 3.335 19.551", "Si 3.848 0.001 19.551", "Si 1.923 3.335 19.551", "Si -0.002 2.224 20.336", "Si -1.927 5.558 20.336", "Si 3.848 2.224 20.336", "Si 1.923 5.558 20.336", "Si -0.003 2.224 22.693", "Si -1.928 5.558 22.693", "Si 3.847 2.224 22.693", "Si 1.922 5.558 22.693", "Si 1.922 1.113 23.478", "Si -0.002 4.447 23.478", "Si 5.772 1.113 23.478", "Si 3.847 4.447 23.478", "Si 1.922 1.113 25.837", "Si -0.003 4.447 25.837", "Si 5.772 1.113 25.837", "Si 3.847 4.447 25.837", "Si -0.003 0.001 26.617", "Si -1.927 3.335 26.617", "Si 3.847 0.002 26.617", "Si 1.922 3.335 26.617", "Ge -0.003 0.001 29.015", "Ge -1.927 3.336 29.015", "Ge 3.847 0.002 29.015", "Ge 1.922 3.335 29.015", "Ge -0.002 2.224 29.899", "Ge -1.927 5.558 29.899", "Ge 3.847 2.224 29.899", "Ge 1.922 5.558 29.899", "Ge -0.003 2.223 32.340", "Ge -1.928 5.557 32.340", "Ge 3.847 2.224 32.340", "Ge 1.922 5.558 32.340", "Ge 1.923 1.112 33.221", "Ge -0.002 4.446 33.221", "Ge 5.772 1.112 33.221", "Ge 3.847 4.446 33.221", "Ge 1.923 1.112 35.664", "Ge -0.002 4.446 35.665", "Ge 5.772 1.112 35.664", "Ge 3.847 4.446 35.664", "Ge -0.002 0.001 36.546", "Ge -1.927 3.335 36.546", "Ge 3.848 0.001 36.546", "Ge 1.923 3.334 36.546", "Ge -0.002 0.001 38.989", "Ge -1.926 3.334 38.990", "Ge 3.848 0.000 38.990", "Ge 1.924 3.334 38.990", "Ge -0.001 2.223 39.871", "Ge -1.926 5.557 39.871", "Ge 3.849 2.223 39.871", "Ge 1.924 5.557 39.871", "Ge -0.001 2.222 42.315", "Ge -1.926 5.557 42.315", "Ge 3.849 2.223 42.315", "Ge 1.924 5.556 42.315", "Ge 1.925 1.111 43.196", "Ge -0.001 4.445 43.196", "Ge 5.774 1.111 43.196", "Ge 3.849 4.445 43.196", "Ge 1.925 1.111 45.640", "Ge 0.000 4.445 45.640", "Ge 5.775 1.111 45.640", "Ge 3.850 4.445 45.640", "Ge 0.000 -0.001 46.521", "Ge -1.925 3.333 46.522", "Ge 3.850 -0.001 46.521", "Ge 1.925 3.334 46.522", "Ge 0.001 -0.001 48.965", "Ge -1.924 3.333 48.965", "Ge 3.850 -0.001 48.965", "Ge 1.925 3.333 48.965", "Ge 0.001 2.222 49.847", "Ge -1.924 5.556 49.847", "Ge 3.851 2.221 49.847", "Ge 1.926 5.556 49.847", "Ge 0.001 2.222 52.290", "Ge -1.924 5.556 52.290", "Ge 3.850 2.222 52.290", "Ge 1.926 5.556 52.290", "Ge 1.926 1.110 53.171", "Ge 0.001 4.444 53.171", "Ge 5.776 1.111 53.171", "Ge 3.851 4.444 53.171", "Ge 1.926 1.111 55.612", "Ge 0.001 4.445 55.612", "Ge 5.775 1.111 55.612", "Ge 3.851 4.445 55.612", "Ge 0.001 -0.001 56.497", "Ge -1.924 3.333 56.497", "Ge 3.851 -0.001 56.497", "Ge 1.926 3.333 56.497"], "doped": ["Si 0.012 -0.012 0.649", "Si -1.912 3.322 0.649", "Si 3.862 -0.012 0.649", "Si 1.937 3.322 0.649", "Si 0.013 2.211 1.426", "Si -1.912 5.545 1.426", "Si 3.862 2.211 1.426", "Si 1.938 5.545 1.426", "Si 0.012 2.211 3.782", "Si -1.913 5.545 3.782", "Si 3.862 2.211 3.781", "Si 1.937 5.545 3.782", "Si 1.937 1.100 4.564", "Si 0.012 4.433 4.565", "Si 5.787 1.100 4.564", "Si 3.862 4.433 4.564", "Si 1.937 1.100 6.918", "Si 0.012 4.434 6.919", "Si 5.786 1.100 6.918", "Si 3.861 4.434 6.918", "Si 0.012 -0.012 7.698", "Si -1.913 3.322 7.701", "Si 3.862 -0.011 7.701", "Si 1.937 3.322 7.701", "Si 0.011 -0.011 10.052", "Si -1.914 3.323 10.055", "Si 3.861 -0.011 10.055", "Si 1.936 3.323 10.055", "Si 0.011 2.210 10.835", "Si -1.915 5.546 10.835", "Si 3.861 2.211 10.839", "Si 1.937 5.546 10.835", "Si 0.010 2.210 13.189", "Si -1.916 5.547 13.189", "Si 3.860 2.212 13.194", "Si 1.937 5.547 13.189", "Si 1.935 1.100 13.975", "Si 0.011 4.434 13.964", "Si 5.786 1.100 13.975", "Si 3.860 4.435 13.975", "Si 1.934 1.100 16.330", "Si 0.010 4.435 16.314", "Si 5.785 1.100 16.330", "Si 3.859 4.436 16.330", "Si 0.010 -0.011 17.117", "Si -1.910 3.326 17.105", "Si 3.860 -0.016 17.105", "Si 1.930 3.326 17.105", "Si 0.009 -0.010 19.474", "Si -1.909 3.327 19.458", "Si 3.859 -0.018 19.458", "Si 1.927 3.328 19.458", "Si 0.009 2.213 20.257", "Si -1.915 5.545 20.257", "Si 3.859 2.212 20.206", "Si 1.933 5.546 20.257", "Si 0.008 2.214 22.617", "Si -1.914 5.545 22.617", "Si 3.858 2.213 22.543", "Si 1.932 5.546 22.617", "Si 1.953 1.112 23.371", "Si 0.009 4.435 23.407", "Si 5.763 1.113 23.371", "Si 3.859 4.413 23.371", "Si 2.034 1.159 25.717", "Si 0.009 4.436 25.768", "Si 5.680 1.162 25.717", "Si 3.859 4.319 25.717", "Sn 0.007 -0.009 26.606", "Si -1.917 3.325 26.559", "Si 3.858 -0.008 26.559", "Si 1.936 3.323 26.558", "Ge 0.009 -0.010 29.178", "Ge -1.921 3.322 28.970", "Ge 3.858 -0.003 28.969", "Ge 1.936 3.323 28.968", "Ge 0.008 2.250 29.912", "Ge -1.882 5.527 29.911", "Ge 3.857 2.214 29.868", "Ge 1.900 5.529 29.911", "Ge 0.008 2.239 32.349", "Ge -1.893 5.534 32.348", "Ge 3.857 2.214 32.313", "Ge 1.911 5.535 32.348", "Ge 1.934 1.101 33.198", "Ge 0.010 4.435 33.276", "Ge 5.781 1.103 33.197", "Ge 3.859 4.436 33.198", "Ge 1.935 1.102 35.644", "Ge 0.009 4.436 35.700", "Ge 5.781 1.103 35.643", "Ge 3.858 4.435 35.644", "Ge 0.009 -0.009 36.522", "Ge -1.925 3.319 36.540", "Ge 3.859 0.000 36.540", "Ge 1.943 3.319 36.540", "Ge 0.009 -0.010 38.965", "Ge -1.921 3.321 38.979", "Ge 3.859 -0.004 38.980", "Ge 1.940 3.321 38.980", "Ge 0.010 2.211 39.849", "Ge -1.917 5.547 39.849", "Ge 3.860 2.212 39.869", "Ge 1.936 5.547 39.850", "Ge 0.010 2.211 42.291", "Ge -1.916 5.547 42.291", "Ge 3.860 2.212 42.305", "Ge 1.936 5.546 42.291", "Ge 1.933 1.099 43.174", "Ge 0.010 4.435 43.168", "Ge 5.787 1.099 43.174", "Ge 3.860 4.437 43.174", "Ge 1.935 1.100 45.614", "Ge 0.011 4.434 45.610", "Ge 5.787 1.100 45.614", "Ge 3.861 4.436 45.614", "Ge 0.011 -0.011 46.495", "Ge -1.913 3.323 46.490", "Ge 3.861 -0.012 46.490", "Ge 1.936 3.323 46.490", "Ge 0.012 -0.011 48.934", "Ge -1.913 3.323 48.931", "Ge 3.861 -0.012 48.931", "Ge 1.936 3.323 48.931", "Ge 0.012 2.212 49.810", "Ge -1.912 5.545 49.810", "Ge 3.862 2.211 49.809", "Ge 1.936 5.545 49.810", "Ge 0.012 2.211 52.250", "Ge -1.912 5.545 52.250", "Ge 3.862 2.211 52.249", "Ge 1.937 5.545 52.250", "Ge 1.937 1.099 53.127", "Ge 0.013 4.433 53.128", "Ge 5.787 1.099 53.127", "Ge 3.862 4.433 53.127", "Ge 1.937 1.100 55.565", "Ge 0.012 4.433 55.565", "Ge 5.787 1.099 55.565", "Ge 3.862 4.433 55.565", "Ge 0.013 -0.012 56.446", "Ge -1.912 3.322 56.446", "Ge 3.862 -0.012 56.446", "Ge 1.938 3.322 56.446"]}, "run_times": ["r²SCAN relaxation in our DFT code, 9 runs (144 atoms): 101 to 252 s each on 16 vCPUs (AMD EPYC).", "search of the dopant's sites with the learned potential PET-MAD (144 atoms): 245 s on 16 vCPUs (Intel Xeon).", "r²SCAN single point in our DFT code, 27 runs (2 to 144 atoms): 4 to 281 s each on 16 vCPUs (AMD EPYC).", "HSE06 single point in our DFT code (144 atoms): 297 s on 60 vCPUs (Intel Xeon).", "HSE06 single point in our DFT code, 4 runs (144 atoms): 187 to 272 s each on 32 vCPUs (AMD EPYC).", "HSE06 single point in our DFT code, 7 runs (2 to 144 atoms): 5 to 185 s each on 16 vCPUs (AMD EPYC).", "r²SCAN relaxation in our DFT code, 4 runs (432 atoms): 157 to 613 s each on 32 vCPUs (AMD EPYC).", "r²SCAN single point in our DFT code, 4 runs (432 atoms): 476 to 766 s each on 60 vCPUs (Intel Xeon).", "r²SCAN band edges of a bulk crystal in our DFT code, 4 runs (2 atoms): 3 to 5 s each on 16 vCPUs (AMD EPYC).", "HSE06 band edges of a bulk crystal in our DFT code, 2 runs (2 atoms): 6 to 8 s each on 16 vCPUs (AMD EPYC)."]}